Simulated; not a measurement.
{"step": "hfac* + N2H4* → Hhfac* + NH2NH*", "abbreviations": {"Hhfac": "hexafluoroacetylacetone (enol), C5H2O2F6", "hfac": "hexafluoroacetylacetonate, C5HO2F6"}, "face": "Rh(111)", "about": "Part of a network of reactions for the thermal atomic layer deposition of Rh on itself. The slab was cut from the crystal at rev-vdW-DF2's lattice (a = 3.811 Å), and is 6.6 Å thick, with its lowest 50% of atoms held. In rev-vdW-DF2's tests of this slab with Cl, CO and an adatom, a finer k-mesh than the energies' moved an energy of adsorption by up to 0.01 eV (0.6%), a wider cell (where the site was the same) by 0.04 eV (2.1%), and more held layers by 0.06 eV (3.0%), where the percentages are of those energies' mean size. The clean slab has no moment in rev-vdW-DF2, but r²SCAN+rVV10 has a magnetic state that is 3 meV an atom lower, which isn't used.", "method": "Plane-wave PAW DFT in our DFT code. rev-vdW-DF2 made the structures and vibrations, from starts that learned potentials proposed, and r²SCAN+rVV10, optB88-vdW and RPBE are single points on those structures. optB88-vdW is close kin to rev-vdW-DF2, so their agreement shows little, and RPBE has no dispersion, so it binds large fragments too weakly. A star marks what is adsorbed. Each fragment is alone in its cell on a clean face, where a film that grows is crowded and rough. Energies are electronic, with no zero-point energy unless they say so. The slab is Rh100, with its lowest 50 atoms held, in a cell of 1.57 nm² by 25 Å, with a dipole correction. Its k-mesh is 2×2 shifted for structures and 3×3 for energies, which are extrapolated from a Gaussian smearing of 0.2 eV. Each energy had a search for lower electronic states. rev-vdW-DF2's also tested for a magnet, and the other methods have spin only where it found one. Wavenumbers are with the slab held still, so by the reduced mass the stretch of a bond to one of its atoms is too low, by up to about half where that atom is much the lighter. Reactants and products are each at their lowest found, and apart, from runs that aren't among those timed here. Atoms count as bonded within 1.22 times the sum of their covalent radii plus 0.1 Å, and hollows of different stacking aren't told apart.", "search": "The learned potential PET-MAD began 18 scans and 40 guesses with the bonds half made, and refined the lowest, which it also tried at 24 other places. Another learned potential climbed from 32 copies of the lowest tops. DFT tried 1 of the lowest paths, and a lower one may exist. Moves between sites and conformers are taken to be faster than the step. One calculator jumped between all these structures, which is the likely cause of any warning on its trajectory's energy.", "known_errors": ["Against 15 barriers of small molecules on Ru, Rh, Ir and NiAl, derived from measurements (three are those of functionals that match molecular beams, one of them RPBE), the mean absolute error was 0.41 eV (46% of the mean size) in rev-vdW-DF2, 0.50 (55%) in r²SCAN+rVV10, 0.35 (39%) in optB88-vdW and 0.16 (18%) in RPBE. On average rev-vdW-DF2 put the 7 from the gas 0.56 eV (77%) too low, the 5 splittings on the surface 0.29 eV (31%) too low and the 3 recombinations 0.28 eV (22%) too high. In rev-vdW-DF2, 29 differences between them of over 0.2 eV (0.87 on average) were 58% off, and 86% had the right sign. So rev-vdW-DF2 missed our pass mark (0.2 eV and 25%, with differences under 50% off and 85% right in sign). RPBE met it. Trends between faces are barely tested. No measured case had a halogen, a precursor or a large ligand, or was on Mo or a silicide.", "A random 162 steps were searched again on PET-MAD alone, about three times as hard and from another seed. In rev-vdW-DF2 its top was over 0.1 eV lower (about 14% of a typical barrier) in 24, and that much higher in 11. Only 10 of the lower ones were converged saddles that lead to the products, and those were at most 0.5 eV lower.", "As a test of the program alone, VASP made r²SCAN+rVV10 single points on the same structures for 1099 steps of smaller fragments without spin. Its barriers differed from our DFT code's by a mean 0.004 eV (0.6% of their mean size), and by at most 0.03."], "outcome": "The top is a saddle that was converged on DFT's forces, with a negative curvature along its mode. DFT relaxations from its two sides gave the structures before and after it. Those could stop at 0.05 eV/Å, so either may be a shelf and no true minimum.", "top_above_the_reactants_eV": {"rev-vdW-DF2": -0.12, "r²SCAN+rVV10": -0.11, "optB88-vdW": -0.13, "RPBE": -0.01, "range": "0.12 eV, of values near zero (0.02 eV without RPBE)"}, "reaction_energy_eV": {"rev-vdW-DF2": -0.34, "r²SCAN+rVV10": -0.36, "optB88-vdW": -0.29, "RPBE": -0.27, "range": "0.09 eV, 29% of their mean size (0.07 eV without RPBE)", "signs": "agree"}, "rates": {"about": "By transition-state theory, at kT/h over the highest in free energy of the top and the two sides, with no tunnelling, diffusion or count of equivalent paths. Where two fragments meet, a constant is per site, and is to be multiplied by both coverages. The adsorbate's atoms vibrate harmonically on a rigid slab, with imaginary modes and those under 50 cm⁻¹ raised to that, which understates the entropy of what is loosely bound.", "°C": [200, 300, 400], "forward": {"rev-vdW-DF2_zero_point_change_to_the_top_eV": -0.03, "rev-vdW-DF2_prefactor_over_the_top_at_300_°C_per_s": "3.3e+11", "log10_rate_constant_per_s": {"rev-vdW-DF2": [13.0, 12.8, 12.6], "r²SCAN+rVV10": [13.0, 12.7, 12.5], "optB88-vdW": [13.0, 12.9, 12.7], "RPBE": [12.0, 11.9, 11.8], "range": [1.0, 1.0, 0.9], "range_without_RPBE": [0.0, 0.2, 0.2]}}, "backward": {"rev-vdW-DF2_zero_point_change_to_the_top_eV": -0.02, "rev-vdW-DF2_prefactor_over_the_top_at_300_°C_per_s": "2.9e+12", "log10_rate_constant_per_s": {"rev-vdW-DF2": [10.3, 10.8, 11.1], "r²SCAN+rVV10": [10.0, 10.4, 10.7], "optB88-vdW": [10.7, 11.3, 11.5], "RPBE": [9.9, 10.4, 10.7], "range": [0.8, 0.9, 0.8], "range_without_RPBE": [0.7, 0.9, 0.8]}}}, "in_rev-vdW-DF2": {"apart": {"hfac*": "O to 1 Rh; C to 1 Rh (×3); O to 2 Rh", "N2H4*": "N to 1 Rh (×2)", "NH2NH*": "N to 2 Rh; N to 1 Rh", "Hhfac*": "O to 1 Rh; C to 1 Rh (×3)"}, "along_the_path": {"before": {"eV_against_the_top_on_the_structures_mesh": -0.55, "parting_N18–H19_Å": 1.05, "forming_O6–H19_Å": 1.85, "bonded": "O to 1 Rh (×2); C to 1 Rh (×3); N to 1 Rh (×2)"}, "top": {"eV_against_the_top_on_the_structures_mesh": 0.0, "parting_N18–H19_Å": 1.84, "forming_O6–H19_Å": 1.02, "bonded": "O to 1 Rh (×2); C to 1 Rh (×3); N to 1 Rh (×2)"}, "after": {"eV_against_the_top_on_the_structures_mesh": -0.05, "parting_N18–H19_Å": 2.64, "forming_O6–H19_Å": 1.01, "bonded": "O to 1 Rh; C to 1 Rh (×3); N to 1 Rh (×2)"}}, "at_the_top": {"bonds_to_the_slab_Å": {"O1–Rh(s)": [2.11], "C2–Rh(s)": [2.11], "C3–Rh(s)": [2.17], "C5–Rh(s)": [2.12], "O6–Rh(s)": [2.29], "N15–Rh(s)": [2.12], "N18–Rh(s)": [2.06]}, "own_bonds_Å": {"O1–C2": 1.36, "C2–C3": 1.48, "C3–C5": 1.44, "C5–O6": 1.4, "C5–C7": 1.53, "C7–F8": 1.35, "C7–F9": 1.36, "C7–F10": 1.36, "C2–C11": 1.53, "C11–F12": 1.35, "C11–F13": 1.37, "C11–F14": 1.35, "N15–N18": 1.45}, "bader_charge_e": -0.89, "bader_charges_e": {"O1": -1.02, "C2": 0.54, "C3": -0.07, "C5": 0.45, "O6": -1.06, "C7": 1.75, "F8": -0.64, "F9": -0.64, "F10": -0.61, "C11": 1.73, "F12": -0.64, "F13": -0.62, "F14": -0.64, "N15": -0.67, "N18": -0.63}, "work_function_eV": {"clean": 5.42, "with_it": 5.12}, "d_band_centre_of_the_bonded_atoms_when_clean_eV": -1.77, "largest_move_of_a_slab_atom_Å": 0.22, "wavenumbers_cm-1": "21 53 59 61 67 79 91 146 149 189 198 210 221 241 269 290 300 335 382 383 412 440 456 483 487 510 547 559 606 643 651 676 684 721 754 791 848 887 899 950 986 1044 1063 1072 1090 1099 1107 1171 1176 1190 1225 1245 1361 1400 1520 2780 3054 3234 3316 3383", "structure_Å": "O1 0.00 0.00 1.88; C2 0.02 -1.36 2.03; C3 -1.30 -2.01 2.16; H4 -1.26 -3.01 2.60; C5 -2.60 -1.40 2.21; O6 -2.92 -0.03 2.22; C7 -3.62 -2.10 3.10; F8 -3.51 -3.44 3.06; F9 -4.90 -1.77 2.78; F10 -3.43 -1.72 4.39; C11 1.01 -1.77 3.12; F12 1.14 -3.12 3.22; F13 0.58 -1.33 4.34; F14 2.24 -1.25 2.94; N15 -0.19 2.61 2.10; H16 0.25 1.76 2.49; H17 0.07 3.45 2.62; N18 -1.62 2.40 2.06; H19 -2.16 0.66 2.31; H20 -2.06 3.16 2.59; Rh(s) -0.81 0.33 -0.04; Rh(s) 0.50 -2.03 0.09; Rh(s) -2.25 -2.05 0.22; Rh(s) -3.57 0.32 0.05; Rh(s) 0.47 2.71 0.09; Rh(s) -2.19 2.66 0.10"}}, "notes": ["Whatever has over nine atoms other than H is in a wider cell than the rest. Each energy is taken against its own cell's clean slab.", "In rev-vdW-DF2, r²SCAN+rVV10, optB88-vdW the top lies below the reactants or the products, so the barrier is only the rise to the higher of those."], "doubts": ["Some of these results are doubtful; see the notes after them."], "notes_on_the_results": {"doubts": ["On a rigid slab the saddle has no imaginary mode, so its lowest one is left out of the rates.", "The minimum just before the top, with the reactants side by side, lies 0.67 eV below them apart, so the barrier from there is that much higher."]}, "run_times": ["a search for a fragment's poses with the learned potential PET-MAD (114 atoms): 926 s on 16 vCPUs (AMD EPYC).", "a search for a step's saddles with the learned potential PET-MAD (120 atoms): 2,050 s on 16 vCPUs (AMD EPYC).", "rev-vdW-DF2 search for a saddle and its ends in our DFT code, with the learned potential PET-MAD choosing the steps (120 atoms): 1,126 s on 16 vCPUs (AMD EPYC).", "rev-vdW-DF2 relaxation of a slab in our DFT code (100 atoms): 59 s on 16 vCPUs (AMD EPYC).", "rev-vdW-DF2 single point on a slab in our DFT code, with a search for lower electronic states, 3 runs (100 to 120 atoms): 37 to 1,393 s each on 16 vCPUs (AMD EPYC, Intel Xeon).", "r²SCAN+rVV10 single point on a slab in our DFT code, with a search for lower electronic states, 2 runs (100 to 120 atoms): 352 to 746 s each on 16 vCPUs (AMD EPYC, Intel Xeon).", "optB88-vdW single point on a slab in our DFT code, with a search for lower electronic states, 2 runs (100 to 120 atoms): 75 to 137 s each on 16 vCPUs (AMD EPYC).", "RPBE single point on a slab in our DFT code, with a search for lower electronic states, 2 runs (100 to 120 atoms): 57 to 134 s each on 16 vCPUs (AMD EPYC).", "searches for saddles and their ends with a learned potential, and not DFT (120 atoms): 19 s on one shared H100.", "rev-vdW-DF2 force constants of an adsorbate by finite differences in our DFT code, 4 runs (120 atoms): 2,318 to 3,511 s each on 16 vCPUs (Intel Xeon)."]}